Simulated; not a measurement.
{"formula": "YPd5P", "space_group": "P4/mmm", "property": "electric field gradients and quadrupole couplings", "method": {"name": "r²SCAN", "program": "dft", "known_error": "In our tests on 74 crystals, 83 quadrupole couplings of various elements lay typically 10% from the measured ones, and within 25% four times in five, though small ones can be far off."}, "notes": ["The gradients are for atoms at rest. Vzz is the tensor's principal value of largest size. A site's number counts its element's sites in the structure's order."], "caution": "Some of these results are doubtful; see the notes after them.", "structure": {"cell": {"a": 4.014, "c": 7.053}, "sites": [["Y", "1a", 0, 0, 0], ["Pd", "1c", 0.5, 0.5, 0], ["Pd", "4i", 0, 0.5, 0.3017], ["P", "1d", 0.5, 0.5, 0.5]], "relaxed_in": "r²SCAN", "starting_structure": "a calculated one from the Alexandria database"}, "values": {"sites": {"Y": {"Vzz_1e21_V_per_m2": -0.26, "asymmetry": 0.0}, "Pd1": {"Vzz_1e21_V_per_m2": null}, "Pd2": {"Vzz_1e21_V_per_m2": null}, "P": {"Vzz_1e21_V_per_m2": 1.55, "asymmetry": 0.0, "Vzz_axis": "along c"}}}, "ground_state": {"method": "r²SCAN", "program": "dft", "energy_above_hull_meV_per_atom": 11, "magnetic_order": "none"}, "notes_on_the_results": {"notes": ["In 10²¹ V/m², Vzz comes out as −9.4 (asymmetry 0.00) at Pd1 and −1.03 (asymmetry 0.14) at Pd2. That isn't given as a value, since it's what is left of large parts that cancel, on which our codes have disagreed.", "By Löwdin's projections, P's p orbital along the axis of Vzz holds 1.16 electrons, and the two across it 1.21 each on average. These counts move charge from anions to cations, so they compare only between sites with like neighbours, and to about 0.03 electron. In our tests an imbalance of under 0.2 electron followed the gradient poorly.", "At Y, a coarser mesh of k-points may change the gradient by up to a quarter, or by 0.04 × 10²¹ V/m² where it is small."]}, "run_times": {"this_property": ["r²SCAN single point with electric field gradients (7 atoms, 3,200 k-points): 11 s on 16 vCPUs (AMD EPYC).", "r²SCAN single point with electric field gradients (7 atoms, 1,536 k-points): 22 s on 4 vCPUs (AMD EPYC).", "r²SCAN single point (7 atoms, 720 k-points): 18 s on 4 vCPUs (AMD EPYC).", "Together these used 5.6 vCPU-minutes."]}}